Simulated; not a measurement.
{"formula": "Ti2Sc2Co4Ge7", "space_group": "I4/mmm", "property": "random alloy", "of": {"alloy": "(Ti1-xScx)4Co4Ge7", "x": 0.5}, "method": {"name": "r²SCAN on a special quasirandom cell of 60 atoms, at 0 K and without the entropy of mixing", "program": "The DFT code, and icet 4.0 for the arrangement", "known_error": "We have no test on such alloys, and in our tests on eight alloys of two metals, the mixing energy missed the measured or fitted one by 17 meV per atom on average, and by 48 in Cu–Au."}, "notes": ["In our tests on metals, r²SCAN made strong magnets' moments 14% too large on average, and gave moments to many that have no magnetic order, which can also shift a mixing energy.", "Ti is spread evenly over 2 kinds of site, though real atoms may prefer one.", "r²SCAN puts the magnetic metals Cr, Fe and Co too low in energy beside many of their compounds, so one that has been made can seem unstable, most of all where that element is among its competing phases. In our tests, the formation energies of CoSb, Co₂P, Zr₂Co, HfCo₂, FeGe, FeSi and Cr₃Si lay about 0.1 to 0.2 eV per atom above measured ones, but those of Pt's alloys with Cr or Fe (CrPt₃, FePt, FePt₃ and Fe₃Pt) lay about as far below."], "structure": {"cell": {"a": 12.964, "c": 5.12}, "sites": [[{"Ti": 0.5, "Sc": 0.5}, "8h", 0.3607, 0.3607, 0], [{"Ti": 0.5, "Sc": 0.5}, "8i", 0.1944, 0, 0], ["Co", "16k", 0.1491, 0.6491, 0.25], ["Ge", "4e", 0, 0, 0.2513], ["Ge", "8h", 0.205, 0.205, 0], ["Ge", "8i", 0.4047, 0, 0], ["Ge", "8j", 0.212, 0.5, 0]], "relaxed_in": "r²SCAN", "starting_structure": "one between the relaxed Ti4Co4Ge7 and Sc4Co4Ge7, both begun in the structure of Ti4Co4Ge7, which is a calculated one from the Materials Project"}, "values": {"mixing_energy_meV_per_atom": 5.4, "interaction_parameter_eV_per_shared_site": 0.081, "formation_energy_eV_per_atom": -0.499, "net_spin_moment_μB_per_atom": 0.0, "mean_sizes_of_spin_moments_in_atomic_spheres_μB": {"Co": 0.11}, "density_g_per_cm3": 7.18, "volume_Å3_per_atom": 14.34, "volume_above_vegards_law_percent": -0.4}, "ground_state": {"method": "r²SCAN", "program": "dft", "energy_above_hull_meV_per_atom": 12}, "notes_on_the_results": {"notes": ["Among measured and predicted phases the hull is of Sc4Co4Ge7 (I4/mmm), TiCoGe (P-62m) and Ge, and lies 7 meV per atom below the end members in this structure, from which the mixing energy is taken.", "The mixing energy takes the end members on the cell's own k-points, and would be 5.4 meV per atom with them on their usual meshes. In our tests on small cells of metals, the k-points left errors of up to 4 meV per atom in the mixing energy.", "The cell's spins were started in the antiferromagnetic order that was found for Sc4Co4Ge7. No other start was tried, so a lower state may exist, and a real alloy's spins may be disordered. The mixing energy is taken from each end member's own lowest state, which for Ti4Co4Ge7 has no moments.", "The structure is the supercell's average, in Ti4Co4Ge7's symmetry, and the atoms lie up to 0.07 Å from its sites. A learned potential took the relaxation's first steps, and DFT finished it.", "The formation energy is relative to hcp Sc (ferromagnetic in r²SCAN, unlike the real metal; the moments lower that metal by about 40 meV per Sc atom), ω-Ti (lower in r²SCAN than its usual form), ferromagnetic fcc Co (lower in r²SCAN than its usual form) and diamond Ge."]}, "run_times": {"this_property": ["The learned potential PET-OMat, first guess at the structure, which DFT may not use, 2 runs (30 atoms): 11 to 14 s each on 4 vCPUs (AMD EPYC).", "r²SCAN single point, 11 runs (30 atoms): from 37 s (24 k-points, spin-polarised) to 3.2 min (81 k-points, spin-polarised, light settings) on 4 vCPUs (Intel Xeon), summing to 14 min.", "r²SCAN single point, 2 runs (spin-polarised, light settings): 4 s (30 atoms, 81 k-points) and 4 s (60 atoms, 40 k-points) on one H100 GPU.", "r²SCAN relaxation (30 atoms, 80 k-points, 5 steps): 42 s on 4 vCPUs (AMD EPYC 9R45).", "r²SCAN single point with band energies (30 atoms, 135 k-points, bands at 82 k-points): 3 s on one H100 GPU.", "r²SCAN single point, 4 runs (30 atoms): from 25 s (80 k-points, light settings) to 41 s (24 k-points, spin-polarised) on 4 vCPUs (AMD EPYC), summing to 2.0 min.", "r²SCAN single point, 33 runs: from 16 s (30 atoms, 192 k-points) to 30 min (60 atoms, 112 k-points, spin-polarised) on 16 vCPUs (AMD EPYC), summing to 71 min.", "r²SCAN relaxation, 7 runs (spin-polarised): from 41 s (30 atoms, 81 k-points, 5 steps) to 33 min (60 atoms, 48 k-points, 6 steps) on 16 vCPUs (AMD EPYC), summing to 62 min.", "r²SCAN single point with band energies (30 atoms, 192 k-points, bands at 82 k-points, spin-polarised): 2.4 min on 16 vCPUs (AMD EPYC).", "The learned potential PET-OMat, relaxations of the shaken end members, with the choice of their supercell (60 atoms): 36 s on 4 vCPUs (AMD EPYC).", "icet and the learned potential PET-OMat, search for a special quasirandom structure, and its relaxation to start DFT from (60 atoms): 41 s on 4 vCPUs (AMD EPYC).", "Together these used 37 vCPU-hours and 12 s of an H100.", "Its runs, timed or not, include those on its pure end members."]}}